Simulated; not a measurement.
{"film": "amorphous In–Ga–Zn oxide (In:Ga:Zn = 1:1:2)", "defect": "an added H₂ molecule", "series": "H₂ molecules in amorphous In–Ga–Zn oxide (In:Ga:Zn = 1:1:2), from site to site", "method": "Plane-wave PAW DFT in our DFT code, at the one k-point (¼, ¼, ¼) and at the film's own fixed lattice. r²SCAN found the structures, with the middle of a smooth cutoff at 330 eV in the searches and then at 540 eV. HSE06, DD-PBE0 and HISS are single points at those structures, at 510 eV. DD-PBE0 has 1/ε∞ = 0.28 of exact exchange, by the film's calculated ε∞, and HISS is a double range-separated hybrid. An even number of electrons was relaxed without spin, and then tested for a lower magnetic state in r²SCAN, but in the hybrids only at saddles with a narrow gap. \"HSE06, relaxed\" is no single point, but has each structure converged again in HSE06. At each charge DFT relaxed starting structures about the site, and for a full shell that stayed there a learned potential proposed more. The lowest form at the site was taken, which needn't be the lowest in the cell. Where hops were searched, it then settled, step by step, into any lower minimum that it reaches with its electrons kept, either over less than 0.2 eV or, if that minimum is no hop away, by a way no higher than its lowest hop. Values are for the settled form unless they say otherwise. Only intact H₂ was searched, and a split pair may lie lower. Its turning is treated as a harmonic vibration, which is crude in a wide void. A formation energy has the Fermi level at the conduction edge, counts O from ½O₂ and H from ½H₂ at rest, and has Kumagai and Oba's correction for a charge's images. A level (q/q′) is the Fermi level at which those charges tie. Levels are counted from the same method's conduction edge in the perfect cell, with its atoms at rest, so a negative one is in the gap and a positive one in the band. That edge is at Γ, from a 2×2×2 mesh. Electrons that spread over more than a quarter of the atoms are the band's, and give no value. Atoms' shares and charges, lengths and harmonic wavenumbers are r²SCAN's. A free energy adds the ideal gas and three modes for each atom that comes or goes, and no other change in the film's vibrations or edges. To see whether the glass itself had relaxed, each full shell's form was undone, with any missing O put back in the best of up to 25 holes. A form one hop away wasn't, and may include such a gain. It's the end of one of the lowest few hops, and others may end lower. In, Ga and Zn count as bonded to O within 2.65, 2.35 and 2.5 Å, and to H within 2.45, 2.2 and 2.25. A bond to O is broken or made if it passes that by 0.15 Å on both sides. Coordinates are in Å from the O, the vacant site, the H or the middle of two H.", "film's_making": "The film is modelled by 8 cubic, periodic and stoichiometric cells of 162 atoms, with no surface and no hydrogen of their own. A learned potential cooled each from a melt, at 30 K/ps from 1,900 to 700 K, at no pressure. Most compositions were cooled more slowly, but those like this one then tend to crystallise. r²SCAN relaxed the cells to zero pressure, though a cube keeps a shear stress of about 1 GPa, and aged them: it put a vacancy (neutral, and +2) or a proton at each O, or a hydride beside each metal atom, relaxed, undid that and relaxed again, and kept any form that was over 0.04 eV lower with no O–O or metal–metal bond. A wider search can still find lower ones. A sputtered or ALD film isn't made so, and its structure may differ.", "known_errors": "At 34 sites r²SCAN's search was repeated with twice the effort and another seed. Of their 60 forms, 49 kept their energy within 0.05 eV. Seven came out lower, by up to 0.4 eV (about 30% of r²SCAN's gap), and four higher, by up to 0.75. Forms in five compositions were relaxed again in cells eight times as large, in r²SCAN at the lower cutoff and with no new search. Some bare vacancies then gave their electrons to the band, and fell by 0.4 to 1.5 eV (30% of r²SCAN's gap or more), so the small cell can hold forms that a film wouldn't. They were all three neutral ones whose filled level lay within 0.3 eV of the conduction edge, three of 13 from there to 0.7, and seven of nine at +1 within 0.6, but none of 13 deeper forms. With electrons kept at the defect, 39 levels moved by 0.05 eV (root mean square; 4% of that gap), and 81 formation energies by 0.06, but 20 others, in which more than five atoms move over 0.5 Å, by 0.18 (15%). At the same structures, 16 r²SCAN levels differed in VASP by 0.04 eV, and 40 formation energies by 0.07 (root mean squares; 3 and 5% of the gap). From each method's conduction edge, 29 levels lay on average 0.57 eV higher in r²SCAN than in the RPA with G₀W₀'s edge, and 0.40 higher in HSE06 (19 and 14% of G₀W₀'s gap). DD-PBE0's and HISS's differed from the RPA's by 2 and 5% of it (root mean squares), though their gaps are 17% wider.", "lab_check": "We found no measured energy of H₂ in such a film, so that is unchecked. In crystalline ZnO, r²SCAN's harmonic H–H stretch was 1.4% under the one that measured lines imply.", "cell": {"atoms": "In18 Ga18 Zn36 O90", "side_Å": 12.61, "film's_density_g/cm³": 5.67}, "site": "cell 3, site 75, an O that was chosen beside its cell's widest void", "cell's_gap_eV": {"r²SCAN": 1.29, "HSE06": 2.4, "DD-PBE0": 3.38, "HISS": 3.33, "HSE06, relaxed": 2.46}, "charges": [{"charge": "0", "starting_structures": "33, of which 2 went to another place or bonding", "hydrogen_is": "H₂", "hydrogen": [{"nearest_O_Å": 2.015, "other_H_Å": 0.746, "Bader_charge_e": 0.05}, {"nearest_O_Å": 2.318, "other_H_Å": 0.746, "Bader_charge_e": -0.07}], "from_the_chosen_site_Å": 2.23, "film's_change": {"furthest_move": "O by 0.16 Å"}, "atoms_within_3.5_Å_xyz": "H 0.00 0.22 0.30; H 0.00 -0.22 -0.30; O 0.16 1.60 1.76; Zn -1.83 -1.76 -0.35; O 2.41 -0.05 -1.14; O -0.19 -2.10 -1.64; O 0.36 -2.34 1.32; O -2.37 -0.14 -1.39; Zn -0.89 -0.57 -2.67; Ga 0.09 2.92 0.44; Ga -2.76 1.36 -0.42; O -1.55 2.67 -0.62; O 0.91 2.85 -1.20; O -2.32 -1.64 1.52; Ga -1.51 1.37 2.51; In 1.91 -1.98 -1.77; In 1.82 1.44 -2.47; O -0.15 1.06 -3.27; O -2.97 1.14 1.40", "H's_wavenumbers_cm⁻¹": [4293, 593, 460, 452, 388, 231], "formation_energy_eV": {"r²SCAN": 0.29, "HSE06": 0.36, "DD-PBE0": 0.33, "HISS": 0.23, "HSE06, relaxed": 0.37}, "to_add_for_a_free_energy_eV": {"for its H, against 0.05 bar of H₂": {"100 °C": 0.6, "250 °C": 0.8, "400 °C": 1.01}}}], "note_on_the_runs": "A run of rough relaxations has up to four, with the time of all and the steps of the longest.", "run_times": ["rough r²SCAN relaxations of a search, in our DFT code, 11 runs (162 to 164 atoms): 47 to 479 s each on 8 vCPUs (AMD EPYC).", "relaxations with a learned potential, and not DFT (164 atoms): 6 s on one shared H100.", "r²SCAN relaxation and single point, in our DFT code, 2 runs (162 to 164 atoms): 172 to 192 s each on 8 vCPUs (AMD EPYC).", "single points in HSE06, DD-PBE0, HISS, with the search for lower states, in our DFT code, 2 runs (162 to 164 atoms): 45 to 48 s each on one H200.", "HSE06 relaxation and single point, in our DFT code, 2 runs (162 to 164 atoms): 26 to 28 s each on one H200.", "r²SCAN force constants by finite differences, in our DFT code (164 atoms): 359 s on 8 vCPUs (AMD EPYC).", "the molecule H₂ in each method, in our DFT code (2 atoms): 43 s on one H200.", "single points in r²SCAN, HSE06, DD-PBE0, HISS, with the search for lower states, in our DFT code (162 atoms): 102 s on one H200.", "single points in HSE06, with the search for lower states, in our DFT code (162 atoms): 33 s on one H200."]}